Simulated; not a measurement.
{"formula": "Na2Sr3Br8", "space_group": "C2/m", "property": "orbital make-up of the electronic states", "method": {"name": "r²SCAN+rVV10, with Löwdin's projections of the states", "program": "our DFT code", "known_error": "In our tests on 61 crystals, our DFT code and VASP agreed within 0.05 eV on a centre and 1 point on a share nine times in ten, but another choice of orbitals often changes a share by 10 to 60% of itself, and typically moves a centre by 0.1 eV, or by 0.3 for an early metal's d and 0.7 for a metal's p."}, "notes": ["Our DFT code projects the states on free atoms' orbitals, made orthogonal by Löwdin's method, and our own script averages over energy, so counts and shares are approximate.", "A shell's centre is the mean energy of the middle 80% of its filled states, over all its element's atoms, and its marks are the means around their 10% and 90% points. Its count includes its share of the bonds, so a formally empty shell has one too.", "Energies are from the valence-band top, and states are counted down to −17 eV. A shell may have gaps between its marks, so its centre is a mean and needn't be a level. Weight in a distant band can pull a mark far out, and the centre too.", "The shares of the highest filled and the lowest empty state are means over any states that are degenerate with them. Those within 0.3 eV can differ, since a flatter band nearby can outweigh that state.", "The empty d shell of Sr is projected on for the shares, and not for the counts.", "The d shell of Sr is wide enough to take in part of the neighbours' states, so its weight in the filled states can be too high.", "These states are calculated without spin–orbit coupling, which would split Br 4p.", "The remaining notes are on the crystal's structure and ground state.", "The gap of a halide in r²SCAN+rVV10 is typically 25 to 35% too narrow, by our tests."], "caution": "Some of these results are doubtful; see the notes after them.", "values": {"filled_shells": {"Br 4p": {"electrons_per_atom": 5.8, "centre_eV": -0.96, "lower_mark_eV": -1.7, "upper_mark_eV": -0.3}}, "shares_within_0.3_eV_of_the_valence_band_top_percent": {"Br 4p": 97, "Sr 4d": 2, "the rest": 1}, "shares_within_0.3_eV_of_the_conduction_band_bottom_percent": {"Sr 4d": 4, "Br 4p": 3, "the rest": 93}, "shares_of_the_highest_filled_state_percent": {"Br 4p": 99, "Sr 4d": 1, "the rest": 1}, "shares_of_the_lowest_empty_state_percent": {"Sr 4d": 3, "Br 4p": 1, "the rest": 97}}, "structure": {"cell": {"a": 13.548, "b": 8.78, "c": 7.669, "beta": 94.5}, "sites": [["Na", "4i", 0.2905, 0, 0.9674], ["Sr", "2a", 0, 0, 0], ["Sr", "4h", 0, 0.2531, 0.5], ["Br", "4i", 0.1235, 0, 0.3438], ["Br", "4i", 0.3804, 0, 0.6481], ["Br", "8j", 0.1322, 0.2315, 0.8425]], "relaxed_in": "r²SCAN+rVV10", "starting_structure": "a calculated one from the Alexandria database"}, "ground_state": {"method": "r²SCAN+rVV10", "program": "our DFT code", "energy_above_hull_meV_per_atom": 72, "magnetic_order": "none"}, "notes_on_the_results": {"notes": ["The rest of the states lies in shells that aren't named, such as most elements' outer s, or in no orbital, as between the atoms. At the conduction-band bottom it is so large that the named shells are a poor description. Most metals' empty p shells aren't projected on, so their neighbours' counts and shares take in part of that weight."]}, "run_times": {"this_property": ["Our DFT code, r²SCAN+rVV10 single point with density of states, 2 runs (13 atoms, 4×4×4 k-mesh, 8×8×8 k-mesh for the density of states): 57 to 63 s each on 16 vCPUs (Intel Xeon).", "Of these, the runs added for the analysis of the shells (methods run: r²SCAN+rVV10) used 15 vCPU-minutes.", "Of these, the runs added for the analysis of the band edges (methods run: r²SCAN+rVV10) used 17 vCPU-minutes.", "A calculation may also rest on runs that weren't added for it."]}}